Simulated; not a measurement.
{"material": "amorphous SiO₂/largely crystalline HfO₂ with an oxide layer of 50% Mg and 50% Tm, at 3.6×10¹⁴ cations/cm²", "family": "thinner and thicker dipole layers between amorphous silica and largely crystalline hafnia", "design": {"dopant": "Mg", "codopant": "Tm", "share": 50, "cations": 4}, "added_cations_1e14_per_cm2": {"Mg": 1.81, "Tm": 1.81}, "method": "Learned potentials made this structure. NEP89 quenched the two films, and PET-MAD relaxed them, and then, with every mass set to 25 u, melted the middle of the stack at 5000 K, held it at 3200 K for 4.5 ps, cooled it to 1400 K in 9 ps and then to 100 K, and relaxed it. r²SCAN in our DFT code at 500 eV (PAW, Γ point, dipole correction) then relaxed it for up to 12 steps, towards 0.12 eV/Å. Atoms tagged 0 stayed where the potentials put them, and those tagged 2 moved as one body. The undoped stacks' and crystalline oxides' values were calculated beforehand in our DFT code, with the same PAW files. A threshold shift is the vacuum step of a blank, which is the same stack with a layer of HfO₂, less this stack's. The learned potential is poor for open 4f shells, so it melted Lu in place of Tm, and only the DFT relaxation tells the two apart. There Tm is trivalent, with its 4f electrons held in the core, so their levels are left out of the gap. The blank's layer has as many cations as this one. What HSE06 adds to the blank is taken from a blank with eight. No cell was tested for whether bonds still join the silica to the hafnia.", "check_against_measurements": "At this dose the method failed its check. With La, Al and Y, mean shifts from the blank were 0.165 V off, where predicting no shift gives 0.166, though the three came out in the measured order. From the stack with no layer, which wasn't the check's zero, they were 0.05 V off. The measured values were interpolated or scaled from other doses, and the other elements and quantities are unchecked at this one. Measured with Mg alone, in other stacks: −0.2 V (Ritzenthaler et al., ICICDT 2015) and −0.5 V (Sato et al., VLSI Symposium 2008), both at unknown doses. No measured shift was compared for Tm.", "limits": "There is no silicon channel, gate metal or fixed charge, and the layer was put at the interface by hand. The potentials have no explicit long-range electrostatics. PET-MAD's energies favour large dipoles more than r²SCAN's do, so it probably exaggerates differences between layers. The slab's free faces can set its gap. The melt's height is fixed by an assumed volume for each oxide, which the added thickness mostly repeats.", "note": "This is one small glass. Its step scatters from glass to glass by 0.6 to 1.2 V, depending on the layer, so only the mean of many is a prediction. A state's shares are as our DFT code divides it among the atoms, and another division would give other shares.", "caution": "Some of these results are doubtful; see the notes after them.", "zero_of_the_shifts": "The blank only adds HfO₂ to HfO₂, which should shift nothing, yet its vacuum step lies 0.21 ± 0.05 V from that of the stack with no layer, for an unknown cause. So the zero of these shifts is unsure by about that much, and those from the blank were mostly more negative than the measured ones.", "threshold_shift_of_all_cells_V": {"mean": -0.26, "standard_error": 0.084, "cells": 127, "mean_from_the_stack_with_no_layer": -0.047}, "r2SCAN": {"vacuum_step_hafnia_less_silica_eV": 0.733, "slab_gap_eV": 2.54, "highest_filled_state_shares": {"O": 0.94, "Si": 0.0, "Hf": 0.06, "Mg": 0.0, "Tm": 0.0}, "lowest_empty_state_shares": {"O": 0.57, "Si": 0.42, "Hf": 0.0, "Mg": 0.0, "Tm": 0.0}, "threshold_shift_V": -2.465, "largest_force_left_eV_per_angstrom": 0.099, "dopants": {"Mg": {"effective_coordination_number": 4.38, "oxygen_bond_angstrom": 2.034, "share_of_its_oxygens_on_Si": 0.83, "share_of_its_oxygens_on_Hf": 0.33}, "Tm": {"effective_coordination_number": 4.74, "oxygen_bond_angstrom": 2.221, "share_of_its_oxygens_on_Si": 0.55, "share_of_its_oxygens_on_Hf": 0.64}}, "Si_O_Si_bridges": 41, "oxygens_on_one_Si": 13, "O_O_bonds": 0}, "structure_from_the_learned_potentials": {"cell_angstrom": [10.5, 10.5, 27.0], "elements": "O O O O Si O O Si Si Si O O Si O O O O Si Si O O O O O Si Si O Si O O O O O Si Si Si O Si Si Si Si O O O O O O Si O O O O O O O O O O Si Si Si O O Si O O Si O O O Si O O O O O Hf O O Hf O O O O Hf O O O O O O O Hf O Hf O Hf O O Hf O O Hf Hf Hf Hf O Hf Hf O O Hf O O Hf O O O O O O Hf Hf O Hf O O O O O Hf Hf Hf O O Hf O Hf O O Hf O O O O O Mg Mg Tm Tm O O O", "tags": "101101000001100010010001011001010111111110001101100101011110111010010001211112222122122111112211122211121112211212122121211121121212222212211222111111111", "positions_angstrom": [[2.523, 6.532, 10.3], [8.428, 9.501, 7.343], [1.207, 2.437, 9.581], [8.999, 5.017, 12.761], [6.46, 1.243, 5.866], [7.302, 1.284, 9.976], [7.334, 5.438, 5.583], [0.918, 10.482, 6.38], [5.293, 10.36, 8.111], [8.407, 6.592, 6.042], [3.147, 2.494, 5.949], [4.648, 7.175, 14.448], [7.32, 8.417, 11.257], [2.041, 4.934, 5.92], [6.105, 4.55, 7.833], [6.341, 0.931, 7.459], [4.942, 10.343, 9.653], [0.314, 2.493, 8.193], [7.405, 8.448, 8.038], [2.171, 1.849, 12.237], [0.814, 1.424, 7.103], [8.409, 8.034, 5.211], [5.873, 8.886, 7.65], [4.845, 5.359, 9.915], [0.693, 5.272, 6.787], [4.784, 10.08, 11.265], [5.8, 8.87, 11.563], [3.574, 0.929, 5.994], [9.287, 2.164, 8.586], [5.221, 2.78, 9.698], [3.861, 0.274, 7.47], [3.346, 9.748, 11.813], [2.281, 0.068, 5.482], [0.092, 9.268, 8.906], [0.953, 5.83, 14.65], [10.451, 5.15, 12.098], [0.993, 6.068, 12.991], [1.065, 6.506, 9.626], [8.896, 1.264, 9.908], [4.818, 5.689, 13.854], [1.68, 2.894, 11.111], [7.872, 6.982, 7.534], [10.147, 10.115, 5.432], [5.003, 0.852, 5.196], [7.53, 6.947, 11.764], [0.429, 8.025, 9.757], [0.218, 3.897, 7.452], [6.169, 2.092, 10.848], [0.503, 3.641, 11.921], [9.927, 5.966, 6.016], [1.153, 6.205, 8.015], [6.392, 5.091, 13.827], [7.592, 0.254, 5.206], [2.069, 6.375, 15.725], [3.555, 4.084, 7.96], [5.409, 1.028, 11.822], [2.858, 4.01, 10.9], [6.8, 3.162, 11.874], [9.274, 0.157, 12.56], [6.264, 4.364, 6.201], [3.576, 5.464, 10.935], [9.718, 10.379, 9.49], [0.016, 5.672, 10.516], [4.898, 4.13, 8.874], [8.284, 9.543, 11.907], [6.743, 2.852, 5.752], [3.355, 4.049, 6.334], [9.428, 1.395, 11.415], [0.94, 9.397, 7.584], [4.732, 4.597, 5.646], [8.635, 9.6, 5.733], [7.621, 8.53, 9.616], [4.456, 9.586, 19.988], [0.202, 9.456, 16.026], [0.176, 9.975, 12.841], [5.805, 0.973, 17.772], [4.381, 4.09, 16.51], [7.225, 0.84, 21.748], [1.927, 9.584, 19.782], [0.685, 2.586, 21.37], [7.225, 7.842, 21.76], [5.847, 4.085, 17.843], [7.224, 4.335, 21.754], [4.782, 4.34, 21.797], [4.242, 0.769, 16.312], [4.781, 7.834, 21.799], [4.46, 2.588, 19.983], [3.015, 7.832, 18.008], [0.739, 1.416, 14.734], [8.234, 4.371, 18.195], [2.838, 2.667, 16.263], [8.536, 0.872, 13.842], [5.93, 2.587, 21.377], [9.703, 9.586, 19.991], [2.135, 2.676, 14.255], [10.049, 6.56, 15.067], [7.234, 2.594, 17.642], [4.783, 0.839, 21.799], [7.176, 6.095, 19.799], [5.928, 9.586, 21.38], [7.752, 6.57, 16.076], [5.804, 7.944, 17.831], [9.592, 0.746, 15.894], [0.68, 6.087, 21.373], [1.51, 2.72, 17.788], [1.622, 9.562, 17.534], [8.226, 9.62, 16.124], [3.342, 7.837, 20.268], [5.924, 6.088, 21.38], [3.915, 4.458, 14.489], [0.545, 4.406, 17.64], [8.589, 7.838, 20.281], [2.901, 9.524, 15.96], [7.174, 9.588, 19.795], [6.79, 6.035, 17.73], [4.459, 6.089, 19.98], [10.037, 4.34, 21.801], [4.27, 5.821, 12.309], [1.978, 7.84, 21.746], [8.369, 0.846, 18.105], [9.705, 6.09, 19.987], [1.634, 6.073, 17.724], [6.872, 9.714, 17.661], [3.027, 0.707, 18.045], [3.345, 4.338, 20.265], [5.447, 9.663, 16.045], [0.961, 4.224, 14.744], [1.932, 2.589, 19.782], [8.303, 7.879, 18.213], [1.978, 4.334, 21.739], [4.363, 7.936, 16.317], [3.347, 0.837, 20.265], [8.593, 4.339, 20.28], [10.038, 0.838, 21.8], [9.707, 2.59, 19.987], [0.683, 9.584, 21.372], [5.582, 2.487, 15.718], [8.595, 0.838, 20.277], [1.978, 0.835, 21.736], [3.081, 4.406, 18.118], [9.352, 7.923, 16.504], [1.929, 6.093, 19.786], [10.036, 7.835, 21.804], [7.18, 2.593, 19.793], [3.525, 1.127, 14.401], [0.474, 1.048, 17.447], [7.162, 5.106, 11.941], [8.226, 5.964, 14.324], [2.141, 10.256, 13.42], [7.028, 2.482, 14.129], [8.305, 2.444, 15.873], [0.449, 7.698, 17.792], [4.952, 5.981, 16.642]]}, "structure_after_r2SCAN": {"cell_angstrom": [10.5, 10.5, 27.0], "elements": "O O O O Si O O Si Si Si O O Si O O O O Si Si O O O O O Si Si O Si O O O O O Si Si Si O Si Si Si Si O O O O O O Si O O O O O O O O O O Si Si Si O O Si O O Si O O O Si O O O O O Hf O O Hf O O O O Hf O O O O O O O Hf O Hf O Hf O O Hf O O Hf Hf Hf Hf O Hf Hf O O Hf O O Hf O O O O O O Hf Hf O Hf O O O O O Hf Hf Hf O O Hf O Hf O O Hf O O O O O Mg Mg Tm Tm O O O", "tags": "101101000001100010010001011001010111111110001101100101011110111010010001211112222122122111112211122211121112211212122121211121121212222212211222111111111", "positions_angstrom": [[2.51, 6.638, 10.197], [8.428, 9.501, 7.343], [1.238, 2.515, 9.532], [8.977, 5.006, 12.626], [6.46, 1.243, 5.866], [7.3, 1.291, 9.941], [7.334, 5.438, 5.583], [0.918, 10.482, 6.38], [5.293, 10.36, 8.111], [8.407, 6.592, 6.042], [3.147, 2.494, 5.949], [4.703, 7.512, 14.187], [7.397, 8.584, 11.282], [2.041, 4.934, 5.92], [6.105, 4.55, 7.833], [6.341, 0.931, 7.459], [4.936, 10.333, 9.65], [0.314, 2.493, 8.193], [7.405, 8.448, 8.038], [2.271, 1.889, 12.062], [0.814, 1.424, 7.103], [8.409, 8.034, 5.211], [5.873, 8.886, 7.65], [4.881, 5.419, 9.839], [0.693, 5.272, 6.787], [4.813, 10.138, 11.291], [5.86, 8.94, 11.566], [3.574, 0.929, 5.994], [9.287, 2.164, 8.586], [5.182, 2.756, 9.639], [3.861, 0.274, 7.47], [3.402, 9.806, 11.89], [2.281, 0.068, 5.482], [0.074, 9.272, 8.901], [0.935, 6.13, 14.434], [10.455, 5.164, 12.025], [0.952, 6.239, 12.757], [1.031, 6.509, 9.6], [8.889, 1.283, 9.887], [4.835, 5.998, 13.667], [1.761, 2.968, 11.025], [7.872, 6.982, 7.534], [10.147, 10.115, 5.432], [5.003, 0.852, 5.196], [7.72, 7.166, 11.934], [0.32, 7.991, 9.725], [0.218, 3.897, 7.452], [6.18, 2.144, 10.788], [0.681, 3.707, 12.007], [9.927, 5.966, 6.016], [1.153, 6.205, 8.015], [6.384, 5.341, 13.604], [7.592, 0.254, 5.206], [2.06, 6.764, 15.438], [3.555, 4.084, 7.96], [5.448, 1.098, 11.778], [2.894, 4.135, 10.806], [6.808, 3.328, 11.67], [9.322, 0.384, 12.507], [6.264, 4.364, 6.201], [3.587, 5.601, 10.825], [9.719, 10.395, 9.484], [0.017, 5.558, 10.404], [4.898, 4.13, 8.874], [8.298, 9.801, 11.817], [6.743, 2.852, 5.752], [3.355, 4.049, 6.334], [9.494, 1.578, 11.327], [0.94, 9.397, 7.584], [4.732, 4.597, 5.646], [8.635, 9.6, 5.733], [7.64, 8.504, 9.623], [4.444, 9.956, 19.684], [0.204, 9.823, 15.778], [0.188, 10.141, 12.764], [5.82, 1.316, 17.518], [4.372, 4.439, 16.281], [7.213, 1.21, 21.443], [1.916, 9.954, 19.477], [0.673, 2.957, 21.066], [7.213, 8.212, 21.455], [5.811, 4.448, 17.632], [7.213, 4.705, 21.449], [4.77, 4.71, 21.492], [4.272, 1.132, 16.075], [4.77, 8.204, 21.494], [4.449, 2.959, 19.678], [3.008, 8.194, 17.713], [0.754, 1.72, 14.543], [8.214, 4.756, 17.872], [2.844, 3.006, 16.022], [8.575, 1.176, 13.717], [5.918, 2.957, 21.072], [9.692, 9.956, 19.686], [2.098, 2.969, 14.015], [10.044, 6.922, 14.752], [7.203, 2.975, 17.362], [4.771, 1.209, 21.494], [7.164, 6.465, 19.494], [5.917, 9.956, 21.075], [7.734, 6.948, 15.738], [5.781, 8.286, 17.555], [9.552, 1.084, 15.768], [0.668, 6.457, 21.068], [1.471, 3.139, 17.5], [1.623, 9.932, 17.274], [8.214, 9.945, 15.845], [3.33, 8.207, 19.963], [5.913, 6.458, 21.075], [3.896, 4.798, 14.275], [0.498, 4.816, 17.39], [8.577, 8.208, 19.977], [2.89, 9.863, 15.66], [7.163, 9.958, 19.49], [6.809, 6.383, 17.424], [4.447, 6.459, 19.675], [10.026, 4.711, 21.496], [4.293, 6.11, 12.126], [1.966, 8.21, 21.441], [8.389, 1.201, 17.764], [9.693, 6.46, 19.682], [1.609, 6.456, 17.451], [6.856, 10.039, 17.372], [3.056, 1.019, 17.76], [3.333, 4.708, 19.96], [5.442, 10.009, 15.769], [0.956, 4.537, 14.624], [1.92, 2.959, 19.477], [8.279, 8.22, 17.902], [1.967, 4.704, 21.434], [4.372, 8.277, 16.049], [3.335, 1.207, 19.96], [8.581, 4.709, 19.975], [10.026, 1.208, 21.495], [9.696, 2.961, 19.682], [0.672, 9.954, 21.067], [5.66, 2.878, 15.516], [8.584, 1.208, 19.972], [1.966, 1.205, 21.431], [3.038, 4.784, 17.824], [9.349, 8.266, 16.212], [1.917, 6.463, 19.482], [10.024, 8.205, 21.499], [7.169, 2.963, 19.488], [3.557, 1.492, 14.198], [0.507, 1.403, 17.238], [7.163, 5.281, 11.747], [8.189, 6.451, 13.915], [2.153, 10.461, 13.477], [7.157, 2.925, 13.954], [8.384, 2.854, 15.664], [0.427, 8.062, 17.518], [4.978, 6.316, 16.343]]}, "notes_on_the_results": {"known_limit": "Where our DFT code holds a lanthanide's 4f shell in the core, it uses pslibrary's PAW files with an added f projector. That projector was set by agreement with VASP, so a repeat in VASP isn't wholly independent. "}, "run_times": ["melt and quench of 2 cells with the learned potential PET-MAD, 64 runs (153 atoms): 1,889 to 3,567 s each on 4 vCPUs (AMD EPYC, Intel Xeon).", "r²SCAN relaxation in our DFT code, 128 runs (153 atoms): 100 to 646 s each on 16 vCPUs (AMD EPYC, Intel Xeon).", "HSE06 single point in our DFT code, 4 runs (153 atoms): 414 to 759 s each on 16 vCPUs (AMD EPYC)."]}